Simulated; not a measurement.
{"formula": "KAu3S2", "space_group": "P-3m1", "property": "refractive index and optical absorption", "method": {"name": "r²SCAN+rVV10 by independent particles, moved to HSE06's gap, without excitons, local fields, phonons or spin–orbit coupling", "program": "dft", "known_error": "In our tests on 54 crystals with direct gaps over 1.2 eV, it missed the refractive index measured below the gap by 3% on average, while Abbe numbers were about a quarter too high, and absorption near the edge was often only half the measured."}, "notes": ["If p, d or f levels of Au form a band edge, spin–orbit coupling mixes them, which can shrink the spread between polarisations.", "The onsets share the error of HSE06's gap. In our tests on 150 semiconductors to which it gave 1 to 4 eV, HSE06 missed the measured gap by 0.3 eV on average, and was up to about 1 eV too narrow in ionic ones.", "Coordinates of k are in the reciprocal axes of the conventional cell.", "The remaining notes are on the crystal's structure and ground state.", "The gap in r²SCAN+rVV10 is typically 20 to 30% too narrow, by our tests.", "With spin–orbit coupling a gap in r²SCAN+rVV10 is usually too narrow, so it needn't be nearer the real one than the gap without."], "caution": "Some of these results are doubtful; see the notes after them.", "values": {"refractive_index_at_long_wavelengths": 2.59, "electronic_permittivity": 6.73, "refractive_index_at_589_nm": 2.92, "refractive_index_at_589_nm_by_polarisation": {"across c": 3.07, "along c": 2.58}, "birefringence_at_long_wavelengths": 0.278, "birefringence_at_589_nm": 0.493, "abbe_number": null, "onset_of_direct_absorption_at_1_per_μm_eV": 2.6, "onset_above_band_gap_eV": 0.57, "onset_of_direct_absorption_at_10_per_μm_eV": 2.74, "direct_absorption_at_589_nm_per_μm": 0, "efficiency_of_an_ideal_solar_cell_0.5_μm_thick_by_direct_absorption_percent": 7.9}, "structure": {"cell": {"a": 5.961, "c": 4.959}, "sites": [["K", "1a", 0, 0, 0], ["Au", "3f", 0.5, 0, 0.5], ["S", "2d", "1/3", "2/3", 0.1791]], "relaxed_in": "r²SCAN+rVV10", "starting_structure": "a calculated one, made by putting other elements into a structure from the Materials Project or the Crystallography Open Database and relaxing it with the learned potential PET-OMat"}, "ground_state": {"method": "r²SCAN+rVV10", "program": "dft", "energy_above_hull_meV_per_atom": 31, "magnetic_order": "none"}, "notes_on_the_results": {"notes": ["Every transition is moved up by 0.52 eV, which makes the least direct gap 2.60 eV, as in HSE06. The band gap in HSE06 is 2.02 eV, and without phonons nothing is absorbed between the two.", "The transition across r²SCAN+rVV10's least direct gap, at a point near k = (0, 0, 0.11), is allowed: its Kane energy 2|p|²/m is 4.46 eV, as a mean over polarisations (6.7 across c and 0.00 along c). That is summed over the 2 transitions within about 0.03 eV of the lowest.", "Some polarisation reaches 1 per μm at 2.60 eV, and at 2.70 eV all of them do, a spread of 0.10 eV. By axis, it is first reached at 2.60 eV across c and 2.70 eV along c.", "Up to 10 eV, the mean ε₂, smoothed by 0.1 eV, has peaks of 11 at 3.4 eV, 8.3 at 5.9 eV and 4.5 at 9.0 eV.", "The mean index rises by 0.4899 from 656 to 486 nm, for an Abbe number of 3.9, which doesn't count, since the crystal absorbs at or near those wavelengths.", "Sunlight (AM1.5G) offers 14.1 mA/cm² above the band gap of 2.02 eV, of which a film 500 nm thick on a mirror, with no reflection at its front, absorbs 5.0 by direct transitions. With only the radiative loss of a perfect absorber with that gap, a film's efficiency would be 7.9%. With so indirect a gap a real film also absorbs with a phonon's help, as silicon does, and could be far more efficient.", "Spin–orbit coupling, which is left out, narrows the least direct gap by 0.26 eV, and may move the onsets by as much.", "The remaining notes are on the crystal's structure and ground state.", "The crystal lies 31 meV per atom above another structure of this formula, one from our own calculations in space group P2_1/m."]}, "run_times": {"this_property": ["HSE06 single point with band energies (6 atoms, 80 k-points, bands at 7 k-points): 10 s on 16 vCPUs (AMD EPYC).", "r²SCAN+rVV10 single point with independent-particle optics (6 atoms, 150 k-points, 68 bands, k·p interpolation between the k-points): 46 s on 4 vCPUs (Intel Xeon).", "r²SCAN+rVV10 single point with independent-particle optics (6 atoms, 150 k-points, 1 k-point for the optics, 12 empty bands): 22 s on 4 vCPUs (Intel Xeon).", "Together these used 7.2 vCPU-minutes."]}}